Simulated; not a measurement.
{"formula": "K3NaU2Te6", "space_group": "C2/m", "property": "electric field gradients and quadrupole couplings", "method": {"name": "r²SCAN+rVV10", "program": "dft", "known_error": "In our tests on 74 crystals, none a known magnet or with a U, 83 quadrupole couplings lay typically 10% from the measured ones, but small ones can be far off, and in four salts with nearly degenerate d orbitals Fe's Mössbauer splittings were mostly 1.6 to 3 times too large."}, "notes": ["The gradients are for atoms at rest. Vzz is the tensor's principal value of largest size. A coupling is the size of eQVzz/h, for the isotope's tabulated quadrupole moment Q (Stone, IAEA, INDC(NDS)-0833, 2021). A site's number counts its element's sites in the structure's order.", "Spin–orbit coupling is left out, which can move the gradients at and beside U and Te. In our tests it moved some heavy elements' by next to nothing, and Bi's in Bi₂Se₃ by over half.", "The gradients are those of the magnetic state, whose order, uneven filling of the orbitals or slight distortion can give a site a gradient or an asymmetry that the structure's symmetry forbids. Where it makes a site's atoms differ, the largest is given. An NQR line leaves out the hyperfine field of that order, which would split it.", "The remaining notes are on the crystal's structure and ground state.", "A partly filled 5f shell has several states in r²SCAN, and a calculation can end in one that is up to 0.1 eV per atom above the lowest, with another gap and another ranking of the magnetic orders. In our tests, r²SCAN's volumes for metals with moments on uranium ran from 4% too small to 7% too large.", "DFT can miss strong correlation in the 5f bands of uranium, so the real states at the Fermi level may be quite different.", "The ground state's two gaps alone don't show whether spin–orbit coupling has inverted the bands.", "r²SCAN+rVV10 can give a metal moments that are too large, or that the real one lacks, and can choose the wrong order."], "caution": "The crystal's structure or ground state is in some doubt; see the notes after the results.", "structure": {"cell": {"a": 7.861, "b": 13.603, "c": 8.481, "beta": 107.91}, "sites": [["K", "2a", 0, 0, 0], ["K", "4g", 0, 0.3414, 0], ["Na", "2d", 0, 0.5, 0.5], ["U", "4h", 0, 0.1675, 0.5], ["Te", "4i", 0.2193, 0, 0.7103], ["Te", "8j", 0.2478, 0.3238, 0.7143]], "relaxed_in": "r²SCAN+rVV10", "starting_structure": "a calculated one from the Alexandria database"}, "values": {"sites": {"K1": {"Vzz_1e21_V_per_m2": -1.42, "asymmetry": 0.02, "isotope": "39K", "quadrupole_coupling_size_MHz": 2.07, "highest_NQR_line_MHz": 1.04}, "K2": {"Vzz_1e21_V_per_m2": -1.03, "asymmetry": 0.38, "isotope": "39K", "quadrupole_coupling_size_MHz": 1.51, "highest_NQR_line_MHz": 0.77}, "Na": {"Vzz_1e21_V_per_m2": 0.15, "asymmetry": 0.34, "Vzz_axis": "at 67° to its shortest bond (to Te)", "isotope": "23Na", "quadrupole_coupling_size_MHz": 0.372, "highest_NQR_line_MHz": 0.189}, "U": {"Vzz_1e21_V_per_m2": null}, "Te1": {"Vzz_1e21_V_per_m2": 3.36, "asymmetry": 0.6}, "Te2": {"Vzz_1e21_V_per_m2": 3.02, "asymmetry": 0.72}}}, "ground_state": {"method": "r²SCAN+rVV10", "program": "dft", "energy_above_hull_meV_per_atom": 0, "magnetic_order": "ferromagnetic", "kind_of_order_is_decided_in_this_method": false}, "notes_on_the_results": {"notes": ["In 10²¹ V/m², Vzz comes out as −4.56 (asymmetry 0.20) at U. That isn't given as a value, since the f shell may be partly filled, and this calculation can't be relied on for which of its orbitals are filled.", "At K1, K2, Te1 and Te2, a coarser mesh of k-points may change the gradient by up to a quarter, or by 0.04 × 10²¹ V/m² where it is small.", "The remaining notes are on the crystal's structure and ground state.", "The ground state's moments on uranium are the spins alone, without the orbital moments that spin–orbit coupling brings. The real moments on uranium, and their order, may be quite different, and in many such metals they vanish.", "The magnetic order is undecided, since an order that lay near or below parallel spins in rougher runs has no final run on this structure.", "The gap depends on the magnetic order: on the k-points of the final runs in r²SCAN+rVV10, an order with opposed spins at +11.5 meV per U has a gap of about 0.4 eV, where the given order has none.", "The ground state's bands, in r²SCAN+rVV10, touch or overlap only slightly, and that functional can close a real gap."]}, "run_times": {"this_property": ["r²SCAN+rVV10 single point with electric field gradients (24 atoms, 224 k-points, spin-polarised): 2.8 h on 16 vCPUs (Intel Xeon).", "r²SCAN+rVV10 single point with electric field gradients (24 atoms, 120 k-points, spin-polarised): 20 min on 32 vCPUs (AMD EPYC).", "r²SCAN+rVV10 single point with electric field gradients, with its SCF unconverged (24 atoms, 120 k-points, spin-polarised): 19 min on 16 vCPUs (AMD EPYC).", "Together these used 60 vCPU-hours."]}}